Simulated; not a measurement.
{"formula": "K3Ir2O6", "space_group": "R-3", "property": "a calculation that gave no result", "of": {"calculation": "the dielectric response"}, "method": {"name": "the dielectric response, for the crystal as relaxed in r²SCAN", "program": "dft"}, "notes": ["Perturbation theory here doesn't take r²SCAN with spin. So this calculation moves atoms for the vibrations and the Born charges, and takes the electronic permittivity from HSE06, or failing that from PBEsol. It also repeats the whole in PBEsol, for comparison. But where the gap on the k-mesh is under 0.3 eV, it first relaxes the crystal again, with a U or in PBEsol, and in PBEsol perturbation theory gives everything.", "The remaining notes are on the crystal's structure and ground state.", "With spin–orbit coupling a gap in r²SCAN is usually too narrow, so it needn't be nearer the real one than the gap without.", "The magnetic orders were compared without spin–orbit coupling, which is strong on Ir, and can change which is lowest.", "r²SCAN can choose the wrong magnetic order, or give one to a crystal that really has none."], "caution": "The crystal's structure or ground state is in some doubt; see the notes after the results.", "structure": {"cell": {"a": 10.828, "c": 10.572}, "sites": [["K", "18f", 0.0269, 0.3957, 0.3474], ["Ir", "3a", 0, 0, 0], ["Ir", "3b", 0, 0, 0.5], ["Ir", "6c", 0, 0, 0.2424], ["O", "18f", 0.0199, 0.1444, 0.3714], ["O", "18f", 0.0277, 0.1537, 0.8803]], "relaxed_in": "r²SCAN", "starting_structure": "a measured one from the Crystallography Open Database"}, "ground_state": {"method": "r²SCAN", "program": "dft", "energy_above_hull_meV_per_atom": 0, "magnetic_order": "ferrimagnetic"}, "notes_on_the_results": {"notes": ["It stopped with an error.", "The remaining notes are on the crystal's structure and ground state.", "Without a U, the gap in r²SCAN of a compound with moments on an open d shell can be several times too narrow.", "Spin–orbit coupling takes the ground state's largest spin moment from 0.52 to 0.14 μB."]}, "run_times": {"this_calculation": ["PBEsol+U single point, 12 runs (22 atoms, spin-polarised): from 9 s (3×3×3 k-mesh, light settings) to 91 s (54 k-points) on 4 vCPUs (Intel Xeon), summing to 7.2 min.", "PBEsol+U single point (22 atoms, 275 k-points, spin-polarised): 31 s on 16 vCPUs (Intel Xeon).", "PBEsol+U search for the lowest filling of the orbitals, 2 runs (22 atoms, 2×2×2 k-mesh, spin-polarised, light settings): 10 to 76 s each on 4 vCPUs (Intel Xeon).", "PBEsol+U relaxation, 2 runs (22 atoms, spin-polarised): 15 s (54 k-points, 5 steps) and 34 s (128 k-points, 2 steps) on 16 vCPUs (Intel Xeon).", "PBEsol+U single point with band energies, 4 runs (22 atoms, 275 k-points, spin-polarised): from 23 s (bands at 4 k-points) to 55 s (bands at 74 k-points) on 16 vCPUs (Intel Xeon), summing to 2.8 min.", "PBEsol+U DFPT Γ-point phonons, permittivity and Born charges with their ground state, stopped by an error (22 atoms, 128 k-points, spin-polarised): 2.5 h on 16 vCPUs (Intel Xeon).", "Together these used 41 vCPU-hours."]}}